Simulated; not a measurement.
{"formula": "SrNb2O6", "space_group": "P-31m", "property": "core-level binding energy in X-ray photoemission", "of": {"line": "O 1s"}, "method": {"name": "HSE06 without the valence electrons' spin–orbit coupling, with a core electron taken out of one atom in a supercell of 54 atoms, and the valence electrons relaxed (ΔSCF)", "program": "dft", "known_error": "In our tests without moments, this calculation in HSE06 missed 25 measured lines of B to Ti by 0.45 eV on average, mostly on the low side."}, "notes": ["The hole leaves the supercell charged. The DFT code adds 0.52 eV for its periodic images, with the electrons' permittivity of 3.1 to 4.6 that it gives in r²SCAN.", "Counted from the valence band's top, an energy tells as much of that top as of the atom's charge, and a spectrum that is counted from the Fermi level would lie higher.", "The energies are the calculation's own, with no measured line to set their scale. In the supercell, the DFT code's search for a lower state of the electrons was off. Satellites, vibrations and surfaces are left out.", "The remaining notes are on the crystal's structure and ground state.", "In a wide-gap oxide of Ti, V, Nb, Ta, Mo or W, the gap in r²SCAN is typically 0 to 15% below the measured edge of absorption, by our tests."], "values": {"binding_energy_from_the_valence_band_top_eV": 526.17, "counted_from": "the valence band's top"}, "structure": {"cell": {"a": 5.314, "c": 5.299}, "sites": [["Sr", "1a", 0, 0, 0], ["Nb", "2d", "1/3", "2/3", 0.5], ["O", "6k", 0.3817, 0, 0.293]], "relaxed_in": "r²SCAN", "starting_structure": "a calculated one from the Alexandria database"}, "ground_state": {"method": "r²SCAN", "program": "dft", "energy_above_hull_meV_per_atom": 34, "magnetic_order": "none"}, "notes_on_the_results": {"notes": ["The same calculation in plain r²SCAN gives 527.55 eV. Part of that difference is the core's own, and alike in all of the element's crystals.", "The remaining notes are on the crystal's structure and ground state.", "The crystal lies 34 meV per atom above another structure of this formula, a measured one (COD 1530911) in space group P2_1/c."]}, "run_times": {"this_property": ["HSE06 single point (9 atoms, 4×4×4 k-mesh): 10 s on 16 vCPUs (AMD EPYC).", "r²SCAN DFPT permittivity and Born charges with their ground state (9 atoms, 81 k-points, further k-points of its own for the field's response): 9 s on 4 vCPUs (AMD EPYC).", "pydefect, image-charge correction: 1 s on 4 vCPUs (AMD EPYC).", "HSE06 ΔSCF core-level binding energy from a ground state and a spin-polarised core-hole run (54 atoms, 9 k-points): 34 min on 16 vCPUs (Intel Xeon).", "r²SCAN single point (9 atoms, 54 k-points): 8 s on 4 vCPUs (AMD EPYC).", "r²SCAN ΔSCF core-level binding energy from a ground state and a spin-polarised core-hole run (54 atoms, 9 k-points): 39 s on 16 vCPUs (AMD EPYC).", "Together these used 9.3 vCPU-hours."]}}